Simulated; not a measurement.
{"formula": "La3Au2O", "space_group": "C2/c", "property": "Bader charges", "method": {"name": "r²SCAN, with Bader's analysis of the density", "program": "our DFT code", "known_error": "In our tests on over 100 crystals, our DFT code's and VASP's mean charges of an element differed by 0.01 e in the median, and by about 0.3 e at most, in perchlorates, where our DFT code's match a calculation with all the electrons."}, "notes": ["A Bader charge is not an oxidation state: in a salt it's usually smaller, and in an alloy it also counts how the atoms share the space.", "Our own script averages the atoms' charges, and gives any maximum of the density on a bond between two like atoms of a non-metal or metalloid to those atoms.", "Electrons between the atoms, as in an electride, count as an atom's unless the density has a maximum there.", "The values leave out spin–orbit coupling."], "structure": {"cell": {"a": 11.885, "b": 7.342, "c": 7.445, "beta": 106.01}, "sites": [["La", "4e", 0, 0.0929, 0.25], ["La", "8f", 0.139, 0.4351, 0.9773], ["Au", "8f", 0.1735, 0.1762, 0.6449], ["O", "4e", 0, 0.4133, 0.25]], "relaxed_in": "r²SCAN", "starting_structure": "a calculated one from the Alexandria database"}, "values": {"mean_charges_e": {"La": 1.55, "Au": -1.63, "O": -1.39}, "mean_basin_volumes_Å3": {"La": 23.7, "Au": 35.7, "O": 13.6}}, "ground_state": {"method": "r²SCAN", "program": "our DFT code", "energy_above_hull_meV_per_atom": 93, "magnetic_order": "none"}, "run_times": {"this_property": ["Our DFT code, r²SCAN single point with Bader charges (12 atoms, 294 k-points): 20 s on 16 vCPUs (AMD EPYC)."]}}